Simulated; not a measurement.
{"formula": "InSb", "space_group": "F-43m", "property": "point defect", "of": {"defect": "Zr on In's site"}, "method": {"name": "r²SCAN+rVV10 supercell at one k-point, searched from several starting structures in PBEsol, corrected for its size, and set against HSE06's band edges, with the energies of the states that are stable or nearly so from a larger supercell of 128 atoms", "program": "VASP 6.6.1, with our DFT code for the band edges and the permittivity, and pydefect 0.10.1 for the correction", "known_error": "Twenty donors' levels were 0.15 eV from measured ones on average, but the seven deeper than 0.1 eV were 0.4 off and the worst 1.4; formation energies were 0.5 eV off for Schottky and Frenkel pairs, nearly all in halides, and a like calculation of neutral oxygen vacancies was 0.8 eV off; those tests had no larger supercell."}, "notes": ["Charges from +1 to −3 were calculated, in a supercell of 54 atoms whose images lie 13.8 Å apart. There, at one mean-value k-point, away from Γ, VASP relaxed 17 defect structures with PBEsol, and then, with r²SCAN+rVV10, the best at each charge that the defect held. A relaxation stops, often at its first step in the second functional, once it is predicted to gain under 4 meV more in the first or 8 meV in the second, and that gain is counted. One that runs out of steps may have up to 50 meV left. The size correction (after Kumagai and Oba) uses a static permittivity of 16.0, from our DFT code's perturbation theory with r²SCAN. That functional gives this crystal a direct gap of only 0.12 eV, so the permittivity is a rough one, from a coarse k-mesh that avoids the points of high symmetry.", "Where Zr has a partly filled d or f shell, its levels are less sure, since r²SCAN misplaces such a shell.", "The remaining notes are on the crystal's structure and ground state.", "With spin–orbit coupling a gap in r²SCAN+rVV10 is usually too narrow, so it needn't be nearer the real one than the gap without."], "caution": "Some of these results are doubtful; see the notes after them.", "structure": {"cell": {"a": 6.521}, "sites": [["In", "4a", 0, 0, 0], ["Sb", "4c", 0.25, 0.25, 0.25]], "relaxed_in": "r²SCAN+rVV10", "starting_structure": "a measured one from the Crystallography Open Database"}, "values": {"host_band_gap_eV": 0.36, "stable_charges": [1, 0], "further_charges_may_be_stable": true, "transition_levels": [{"charges": "+1/0", "above_valence_band_eV": 0.36, "below_conduction_band_eV": 0.0, "kind": "shallow donor"}], "formation_energy_with_fermi_level_at_valence_band_top_eV": {"+1": 1.57, "0": 1.93}, "formation_energy_with_fermi_level_in_mid_gap_eV": 1.75, "growth_for_these_energies": {"favours_the_defect": "most", "chemical_potentials_from_elements_at_0_K_eV": {"Zr": -1.36, "In": -0.09}, "in_equilibrium_with": ["solid ZrSb from the Materials Project"]}}, "ground_state": {"method": "r²SCAN+rVV10", "program": "our DFT code", "energy_above_hull_meV_per_atom": 0, "magnetic_order": "none"}, "notes_on_the_results": {"notes": ["Aligned by the mean electrostatic potential, HSE06's valence-band top lies 0.13 eV below r²SCAN+rVV10's, and its conduction-band bottom 0.13 eV above r²SCAN+rVV10's, whose gap is 0.11 eV with the supercell's settings. Spin–orbit coupling is left out, and may narrow that gap by up to a few tenths of an eV. Unless it is said below, a deep level stays put while those edges move, so its depth changes by that edge's shift.", "With r²SCAN+rVV10, VASP also relaxed the states that are stable or nearly so in a larger supercell, of 128 atoms whose images lie 18.4 Å apart, and corrected them likewise. That changed their energies by +0.01 eV at +1 and +0.01 eV at 0. The results include those changes, while the structures and any other state's energy are the first cell's. Counting from the valence-band top, the first cell alone gave (+1/0) shallow, under 0.01 eV from the conduction-band bottom by a hydrogen-like model.", "The level (+1/0) is shallow: no deeper state of its electron was found by a search that began in PBEsol, and a hydrogen-like model with a calculated band mass of 0.045 free-electron masses binds it by under 0.01 eV.", "At a charge of +1, it has 4 Sb at 2.83 Å, where In had 4 Sb at 2.82 Å.", "With the Fermi level at the valence-band top, the formation energy is 3.13 eV at a charge of −1, 4.85 eV at −2 and 6.56 eV at −3. By these runs those charges are never stable, and in a larger cell the defect may not keep them.", "A DX centre isn't ruled out, since the search has missed that deep state of charge −1 in other such donors. With so narrow a gap in r²SCAN the bands are far from parabolic, so the band mass is rough, and so is a shallow level's depth. Only the nearest neighbours are listed, so longer bonds may be left out.", "The remaining notes are on the crystal's structure and ground state.", "In r²SCAN+rVV10, a gap as narrow as this crystal's is often half the real one, or less."]}, "run_times": {"this_property": ["Our DFT code, r²SCAN single point, 2 runs (2 atoms): 3 s (8×8×8 k-mesh) and 7 s (5×5×5 k-mesh) on 4 vCPUs (Intel Xeon).", "Our DFT code, r²SCAN single point with band energies, 4 runs (2 atoms, 7×7×7 k-mesh): from 4 s (bands at 4 k-points) to 12 s (bands at 2 k-points) on 4 vCPUs (Intel Xeon), summing to 30 s.", "Our DFT code, HSE06 single point (2 atoms, 6×6×6 k-mesh): 5 s on 16 vCPUs (Intel Xeon).", "Our DFT code, HSE06 single point with band energies, 3 runs (2 atoms, 6×6×6 k-mesh, bands at 2 k-points): 9 to 46 s each on 16 vCPUs (Intel Xeon), summing to 65 s.", "Our DFT code, r²SCAN DFPT permittivity and Born charges with their ground state (2 atoms, 5×5×5 k-mesh): 37 s on 4 vCPUs (Intel Xeon).", "Our DFT code, r²SCAN DFPT Γ-point phonons with their ground state (2 atoms, 5×5×5 k-mesh): 40 s on 4 vCPUs (Intel Xeon).", "pydefect, finite-size charge corrections, 26 runs: 2 to 3 s each on 4 vCPUs (AMD EPYC), summing to 55 s.", "Its runs, timed or not, include those on the perfect crystal, and any on an element, but not those behind its hull of competing phases."]}}